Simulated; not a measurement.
{"formula": "Sr2BiVO6", "space_group": "Cmc2_1", "property": "piezoelectric response", "method": {"name": "r²SCAN, from the Berry phases and stresses of strained cells, the Born charges and the vibrations at Γ, at 0 K", "program": "dft", "known_error": "In our tests of r²SCAN on three crystals like wurtzite, d₃₃ was 2 to 20% from the measured one, and a soft crystal's coefficients, or those whose electrons' and atoms' parts largely cancel, can be much further off."}, "notes": ["The coefficients are the independent ones of one domain, in Voigt's notation, with x along a and y in the plane of a and b. e is for a held strain, and d for a free crystal. Both change sign in the inverted crystal.", "The values leave out spin–orbit coupling.", "The remaining notes are on the crystal's structure and ground state.", "With spin–orbit coupling a gap in r²SCAN is usually too narrow, so it needn't be nearer the real one than the gap without."], "caution": "Some of these results are doubtful; see the notes after them.", "values": {"largest_longitudinal_e_C_per_m2": 0.21, "largest_longitudinal_d_pC_per_N": 0.7, "largest_shear_d_pC_per_N": 6.1, "size_of_hydrostatic_d_pC_per_N": 4.8, "largest_longitudinal_g_mV_m_per_N": 7.0, "largest_thickness_coupling_k2_percent": 0.2, "largest_shear_thickness_coupling_k2_percent": 1.1, "largest_clamped_film_e31f_C_per_m2": 0.3, "largest_harvesting_figure_GPa": 0.83, "e_C_per_m2": {"e15": -0.05, "e24": -0.17, "e31": 0.13, "e32": 0.32, "e33": 0.21}, "d_pC_per_N": {"d15": -1.9, "d24": -6.1, "d31": 0.1, "d32": 4.5, "d33": 0.1}, "elastic_constants_GPa": {"C11": 118, "C12": 24.8, "C13": 51.0, "C22": 68.3, "C23": 40.4, "C33": 152, "C44": 28.8, "C55": 26.5, "C66": 12.4}}, "structure": {"cell": {"a": 9.411, "b": 12.299, "c": 5.716}, "sites": [["Sr", "8b", 0.1968, 0.1094, 0], ["Bi", "4a", 0, 0.4164, 0.0179], ["V", "4a", 0, 0.1846, 0.4513], ["O", "4a", 0, 0.0552, 0.336], ["O", "4a", 0, 0.1874, 0.7507], ["O", "8b", 0.1431, 0.4951, 0.7572], ["O", "8b", 0.1475, 0.2456, 0.3352]], "relaxed_in": "r²SCAN", "starting_structure": "a calculated one from the Open Quantum Materials Database"}, "ground_state": {"method": "r²SCAN", "program": "dft", "energy_above_hull_meV_per_atom": 0, "magnetic_order": "none"}, "notes_on_the_results": {"notes": ["The longitudinal e is largest in size along c, at +0.21 C/m². Of that, −0.38 comes from the electrons with the atoms held, and +0.59 from the atoms' shifts, to which the vibration at 804 cm⁻¹ (62% O and 38% V, by kinetic energy) gives +0.33.", "A plate's most nearly longitudinal thickness vibration has a coupling k² of up to 0.2%, with the plate's normal along c. Along it, the static permittivity with the cell held is 15.2, and the stiffness against stretching is 152 GPa. A shear thickness vibration's k² is up to 1.1%, with the normal along b. Its motion is along (x, y, z) = (0.00, 0.00, 1.00), with an e of 0.17 C/m² in size and a stiffness at zero field of 28.8 GPa. The static permittivity along that normal is 10.4.", "In a film that its substrate holds in the plane, the transverse coefficient e₃₁,f, which is the charge on its faces for a stretch in the plane, is up to 0.30 C/m² in size, with the film's normal along (x, y, z) = (0.00, 0.73, 0.68). With that normal, e₃₁,f is +0.30 C/m² for a stretch along (x, y, z) = (0.00, −0.68, 0.73), against +0.08 for one across that. Of the +0.30, −0.21 comes from the electrons with the atoms held, and +0.51 from the atoms' shifts, to which the vibration at 100 cm⁻¹ (34% O, 30% Sr, 24% V and 12% Bi, by kinetic energy) gives +0.39. The harvesting figure e₃₁,f²/ε is up to 0.83 GPa, with the normal along (x, y, z) = (0.00, 0.79, 0.61), where the film's relative permittivity is 12.2.", "In size, the largest longitudinal d is 0.7 pC/N, along (x, y, z) = (0.83, 0.00, 0.56). The largest voltage coefficient g of a plate with electrodes on its faces, which is d over the free crystal's permittivity, both along its normal, is 7.0 mV m/N, along (x, y, z) = (0.87, 0.00, 0.50). The largest shear coefficient of any cut is 6.1 pC/N in size, with the field along b, and the shear in a plane that contains the field. The hydrostatic coefficient, which is the polarisation that an equal pressure on all sides gives, is 4.8 pC/N in size. For a field along the polar axis, in whichever sense gives the larger result, the least of the three principal strain coefficients is 0.1 pC/N. That is no further from zero than its error of 0.8 pC/N, so its sign isn't settled.", "The remaining notes are on the crystal's structure and ground state.", "Without spin–orbit coupling, a wide gap in r²SCAN of an oxide of Bi is typically within about 10% of the measured edge of absorption."]}, "run_times": {"this_property": ["r²SCAN DFPT Γ-point phonons, permittivity and Born charges with their ground state (20 atoms, 32 k-points, further k-points of its own for the field's response): 60 s on 16 vCPUs (AMD EPYC).", "r²SCAN single point with Berry-phase polarisation, 7 runs (20 atoms, 80 k-points): 38 to 47 s each on 4 vCPUs (AMD EPYC), summing to 4.9 min.", "Together these used 36 vCPU-minutes."]}}